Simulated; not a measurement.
{"formula": "TiO2", "space_group": "I4_1/amd", "property": "a dopant's or impurity's charge states, levels and formation energy", "of": {"defect": "Mg on Ti's site"}, "series": ["Guests on Ti's site in TiO2 (I4_1/amd)", "Mg on Ti's site in different crystals"], "results": {"r²SCAN": {"method": {"name": "r²SCAN supercell at one k-point, searched from several starting structures in PBEsol, corrected for its size, and set against HSE06's band edges, with the energies of the states that are stable or nearly so from a larger supercell of 144 atoms", "program": "VASP 6.6.1 for the supercells and the alignment of the band edges, and our DFT code for the host's permittivities, gap in HSE06 and competing phases, with our own scripts for the search, the relaxations and the size correction", "known_error": "As it's run here, against 16 measured levels of s and p elements on a site (12 in Si or Ge), this method was 0.09 eV off on average, or 7% of the gap (34% at worst), where guessing mid-gap is 31% off. That passed our mark. It gave no value for 2 more. The tests of the method as it's run here weren't blind: the calculation, and our rules for which values count, were refined after results on those cases had been seen, though nothing was fitted to them. Formation energies were checked only for 8 interstitial 3d metals in Si, and were 0.43 eV (16%) from measured ones on average, and mostly too low.", "formation_energies": "They are VASP's, all raised by 0.13 eV, which is our DFT code's difference from it on single points at a charge of −2, each with its own elements. That is because VASP's PAW files here are lighter. At a charge of +1 the shifted energy still lies about 0.20 eV above our DFT code's."}, "values": {"host_band_gap_in_HSE06_eV": 3.63, "stable_charges": null, "transition_levels": [{"charges": "+2/+1", "above_valence_band_eV": 0.78, "below_conduction_band_eV": 2.85}, {"charges": "+1/0", "above_valence_band_eV": null, "below_conduction_band_eV": null}, {"charges": "0/-2", "above_valence_band_eV": null, "below_conduction_band_eV": null}], "formation_energy_with_fermi_level_at_valence_band_top_eV": {"+2": 1.74, "+1": 2.52, "0": null, "-2": 5.48}, "formation_energy_with_fermi_level_in_mid_gap_eV": 1.84, "growth_for_these_energies": {"favours_the_defect": "most", "chemical_potentials_from_elements_at_0_K_eV": {"Mg": -5.14, "Ti": -7.8}, "in_equilibrium_with": ["O₂ gas at 1000 K and 1 bar", "solid MgTi₂O₅ from the Materials Project"]}, "unpaired_electrons": {"+2": 0, "+1": 1, "0": 0, "-2": 0}}, "bader_charges": {"method": "Bader's partition of r²SCAN's density in our DFT code, on VASP's structures and spins, in units of e. They are usually much smaller than formal charges.", "by_the_cell's_charge": {"+2": {"guest": 1.76, "atom_that_it_replaces": 2.37, "nearest_neighbours": [{"element": "O", "count": 5, "mean_charge": -1.12, "in_the_perfect_crystal": -1.19}]}, "+1": {"guest": 1.76, "atom_that_it_replaces": 2.37, "nearest_neighbours": [{"element": "O", "count": 6, "mean_charge": -0.95, "in_the_perfect_crystal": -1.19}]}, "−2": {"guest": 1.76, "atom_that_it_replaces": 2.37, "nearest_neighbours": [{"element": "O", "count": 6, "mean_charge": -1.22, "in_the_perfect_crystal": -1.19}]}}}, "second_code": {"method": "Our DFT code repeated the stable states in r²SCAN as single points on VASP's structures and spins, with its own PAW files and its own energies of the elements. It then searched each for a lower electronic state, with the spin free and the atoms held. The structures, the band edges, any change in a larger supercell and any hydrogen-like estimate are taken from the first calculation, so those aren't checked.", "levels_above_valence_band": {"(+2/+1)": {"VASP_eV": 0.78, "dft_eV": 0.7, "difference_as_percent_of_the_gap": -2.1}}, "formation_energy_from_the_elements_in_mid_gap": {"VASP_eV": 4.37, "dft_eV": 4.5, "difference_as_percent": 3.1}, "search_by_charge": {"+2": "It found no state more than 0.05 eV lower.", "+1": "It found no state more than 0.05 eV lower.", "−2": "It found no state more than 0.05 eV lower."}}, "g0w0": {"method": "Our DFT code ran G₀W₀ from r²SCAN, without spin–orbit coupling, on the host's own cell, with a k-mesh of 4×4×4, and on the defect's closed shells, with the supercell's 72 sites and one k-point. A closed shell's quasiparticle gives the level with the atoms held, and our own code corrects that for the cell's size, taking its charge as a point. VASP's energy of the relaxation that follows is added where an electron leaves, and subtracted where one arrives. A level that takes several electrons at once is the mean of its steps. These levels weren't converged in the cell's size or checked against measurements, and a d or f level can depend strongly on the functional from which G₀W₀ starts.", "host's_gap_eV": 3.52, "levels": {"(+2/+1)": {"r²SCAN's_level_as_percent_of_HSE06's_gap": 21, "G₀W₀'s_level_above_its_valence_band_eV": 0.98, "as_percent_of_its_gap": 28, "steps": [{"from_charge": 2, "to_charge": 1, "G₀W₀'s_level_with_the_atoms_held_eV": 3.81, "r²SCAN's_relaxation_energy_eV": 2.78, "change_in_a_larger_supercell_eV": -0.04}]}}}}, "HSE06": {"method": {"name": "HSE06 supercell at one k-point, with the atoms relaxed from where r²SCAN left them after a search in PBEsol, and also from where the other hybrid did, and corrected for its size, with r²SCAN's changes of energy in a larger supercell of 144 atoms", "program": "Our DFT code, after the semilocal runs in VASP 6.6.1, with our own scripts for the search, the relaxations and the size correction", "known_error": "As it's run here, against 18 measured levels of s and p elements on a site (13 in Si or Ge), this method was 0.08 eV off on average, or 9% of the gap (36% at worst), and mostly too high, where guessing mid-gap is 32% off. That passed our mark. The tests of the method as it's run here weren't blind: the calculation, and our rules for which values count, were refined after results on those cases had been seen, though nothing was fitted to them."}, "values": {"host_band_gap_eV": 3.67, "stable_charges": null, "transition_levels": [{"charges": "+1/-2", "above_valence_band_eV": null, "below_conduction_band_eV": null}]}}, "DD-RSH-CAM": {"method": {"name": "DD-RSH-CAM supercell at one k-point, with the atoms relaxed from where r²SCAN left them after a search in PBEsol, and also from where the other hybrid did, and corrected for its size, with r²SCAN's changes of energy in a larger supercell of 144 atoms", "program": "Our DFT code, after the semilocal runs in VASP 6.6.1, with our own scripts for the search, the relaxations and the size correction", "known_error": "As it's run here, against 16 measured levels of s and p elements on a site (13 in Si or Ge), this method was 0.10 eV off on average, or 10% of the gap (42% at worst), and mostly too high, where guessing mid-gap is 31% off. That passed our mark. It gave no value for 2 more. The tests of the method as it's run here weren't blind: the calculation, and our rules for which values count, were refined after results on those cases had been seen, though nothing was fitted to them."}, "values": {"host_band_gap_eV": 4.66, "stable_charges": null, "transition_levels": [{"charges": "+4/+1", "above_valence_band_eV": 1.25, "below_conduction_band_eV": 3.41}, {"charges": "+1/-2", "above_valence_band_eV": null, "below_conduction_band_eV": null}]}}}, "formation_energy_from_the_elements_in_mid_gap": {"about": "The guest comes from its element at 0 K, and any atom that it replaces returns to its own, so no compound limits their chemical potentials. The Fermi level is in the middle of HSE06's gap, and each method has its own lowest charge there. The elements have r²SCAN's structures and magnetic orders in each method, but for weak moments and moves worth under 0.05 eV, and any change that r²SCAN found in a larger supercell is added in each. Unless it's noted otherwise, the r²SCAN and rev-vdW-DF2 values are VASP's, shifted by our DFT code's difference from it on single points in r²SCAN. The HSE06 value comes from the same code and supercells as its levels, with no dispersion forces. The rev-vdW-DF2 value comes from single points in VASP on r²SCAN's structures and spins, at each charge within 0.5 eV of the lowest in r²SCAN. HSE06's and rev-vdW-DF2's formation energies haven't been checked against measurements.", "r²SCAN": {"program": "VASP, shifted towards our DFT code", "charge": -2, "energy_eV": 4.5}, "HSE06": {"no_value": "It isn't settled in this method."}, "rev-vdW-DF2": {"program": "VASP, shifted towards our DFT code", "charge": -2, "energy_eV": 4.11}, "agreement": {"on_the_sign": "they agree", "spread_eV": 0.39, "spread_as_percent_of_the_mean_size": 9}}, "explaining_quantities": {"about": "These are for the first supercell, and the charges that came out stable, except those whose energy is only an estimate. Each functional relaxes from the last one's structure, and stops once it's predicted to gain under 8 meV more (16 in r²SCAN, after its first step), so distances may be a few hundredths of an Å off its own minimum, or still the last one's. One k-point can split bonds that should be equal, by as much as 6% for a soft centre in a narrow gap, and so a splitting of that size doesn't show a real distortion. A guest's move off its site may be false too. Orbitals are Kohn–Sham ones at the supercell's one k-point, which misses the band edges, and count from that functional's own valence-band top with no correction for the cell's charge, so they aren't transition levels. The nearest atoms needn't all be bonded.", "host_band_edges_on_r²SCAN's_structure_with_the_mean_potentials_aligned": {"r²SCAN": {"valence_band_top_eV": 0.0, "conduction_band_bottom_eV": 2.51}, "HSE06": {"valence_band_top_eV": -0.63, "conduction_band_bottom_eV": 3.0}}, "host_static_permittivity_in_r²SCAN_principal_values": [27.2, 58.1, 58.1], "r²SCAN": {"moments_and_shares": "within VASP's atomic spheres", "nearest_atoms_of_the_replaced_atom_Å": {"O": [1.93, 1.93, 1.93, 1.93, 1.99, 1.99]}, "by_charge": {"+2": {"is_settled": false, "nearest_atoms_Å": {"O": [1.91, 1.94, 1.99, 2.0, 2.11, 2.46]}, "guest_off_its_site_Å": 0.16, "largest_move_of_a_host_atom_Å": 1.34, "the_cell's_moment_μB": 0, "highest_filled_orbital": {"eV": -0.02, "percent_on_the_guest": 0}, "lowest_empty_orbital": {"eV": 2.73, "percent_on_the_guest": 0}}, "+1": {"is_settled": false, "nearest_atoms_Å": {"O": [1.88, 1.95, 1.95, 1.96, 1.99, 2.28]}, "guest_off_its_site_Å": 0.46, "largest_move_of_a_host_atom_Å": 0.77, "the_cell's_moment_μB": 1, "moment_on_the_guest_μB": 0.0, "highest_filled_orbital": {"eV": -0.07, "percent_on_the_guest": 0}, "lowest_empty_orbital": {"eV": 1.08, "percent_on_the_guest": 0}}, "-2": {"is_settled": false, "no_atom_moved_in_this_functional": true, "nearest_atoms_Å": {"O": [2.0, 2.0, 2.0, 2.0, 2.11, 2.11]}, "guest_off_its_site_Å": 0.0, "largest_move_of_a_host_atom_Å": 0.12, "the_cell's_moment_μB": 0, "highest_filled_orbital": {"eV": -0.07, "percent_on_the_guest": 0}, "lowest_empty_orbital": {"eV": 2.99, "percent_on_the_guest": 0}}}}, "HSE06": {"moments_and_shares": "Hirshfeld's and Voronoi's, in our DFT code", "nearest_atoms_of_the_replaced_atom_Å": {"O": [1.93, 1.93, 1.94, 1.94, 1.98, 1.98]}, "by_charge": {"+4": {"is_settled": false, "nearest_atoms_Å": {"O": [1.88, 1.92, 1.99, 2.08, 2.16, 2.55]}, "largest_move_of_a_host_atom_Å": 1.26, "the_cell's_moment_μB": 2, "moment_on_the_guest_μB": 0.01, "highest_filled_orbital": {"eV": -0.06, "percent_on_the_guest": 0}, "lowest_empty_orbital": {"eV": 2.08, "percent_on_the_guest": 0}}, "+3": {"is_settled": false, "nearest_atoms_Å": {"O": [1.88, 1.91, 1.99, 1.99, 2.17, 2.6]}, "guest_off_its_site_Å": 0.27, "largest_move_of_a_host_atom_Å": 1.29, "the_cell's_moment_μB": 1, "moment_on_the_guest_μB": 0.0, "highest_filled_orbital": {"eV": -0.02, "percent_on_the_guest": 0}, "lowest_empty_orbital": {"eV": 2.08, "percent_on_the_guest": 0}}, "+1": {"is_settled": false, "nearest_atoms_Å": {"O": [1.89, 1.95, 1.97, 1.98, 1.99, 2.75]}, "guest_off_its_site_Å": 0.51, "largest_move_of_a_host_atom_Å": 1.39, "the_cell's_moment_μB": 1, "moment_on_the_guest_μB": 0.01, "highest_filled_orbital": {"eV": -0.08, "percent_on_the_guest": 0}, "lowest_empty_orbital": {"eV": 2.94, "percent_on_the_guest": 0}}, "-2": {"is_settled": false, "nearest_atoms_Å": {"O": [2.02, 2.02, 2.02, 2.02, 2.1, 2.11]}, "guest_off_its_site_Å": 0.0, "largest_move_of_a_host_atom_Å": 0.13, "the_cell's_moment_μB": 0, "highest_filled_orbital": {"eV": -0.1, "percent_on_the_guest": 0}, "lowest_empty_orbital": {"eV": 4.17, "percent_on_the_guest": 0}}}}, "DD-RSH-CAM": {"moments_and_shares": "Hirshfeld's and Voronoi's, in our DFT code", "nearest_atoms_of_the_replaced_atom_Å": {"O": [1.94, 1.94, 1.94, 1.94, 1.96, 1.96]}, "by_charge": {"+4": {"is_settled": false, "nearest_atoms_Å": {"O": [1.87, 1.91, 1.98, 2.08, 2.19, 2.6]}, "guest_off_its_site_Å": 0.32, "largest_move_of_a_host_atom_Å": 1.27, "the_cell's_moment_μB": 2, "moment_on_the_guest_μB": 0.01, "highest_filled_orbital": {"eV": -0.04, "percent_on_the_guest": 0}, "lowest_empty_orbital": {"eV": 3.23, "percent_on_the_guest": 0}}, "+1": {"is_settled": false, "nearest_atoms_Å": {"O": [1.89, 1.94, 1.98, 1.99, 1.99, 2.74]}, "guest_off_its_site_Å": 0.51, "largest_move_of_a_host_atom_Å": 1.4, "the_cell's_moment_μB": 1, "moment_on_the_guest_μB": 0.0, "highest_filled_orbital": {"eV": -0.07, "percent_on_the_guest": 0}, "lowest_empty_orbital": {"eV": 4.13, "percent_on_the_guest": 0}}, "-2": {"is_settled": false, "nearest_atoms_Å": {"O": [2.03, 2.03, 2.03, 2.03, 2.1, 2.1]}, "guest_off_its_site_Å": 0.0, "largest_move_of_a_host_atom_Å": 0.14, "the_cell's_moment_μB": 0, "highest_filled_orbital": {"eV": -0.07, "percent_on_the_guest": 0}, "lowest_empty_orbital": {"eV": 5.17, "percent_on_the_guest": 0}}}}}, "structure": {"host": {"relaxed_in": "r²SCAN", "relaxed_by": "our DFT code", "origin_choice": 2, "cell": {"a": 3.778, "c": 9.58}, "sites": [["Ti", "4a", 0, 0.75, 0.125], ["O", "8e", 0, 0.25, 0.0823]], "starting_structure": "a measured one from the Crystallography Open Database"}, "defect_in_r²SCAN": {"supercell_vectors_Å": [[0.0, 0.0, 9.58], [-7.555, 7.555, 0.0], [-9.444, -1.889, 4.79]], "the_16_nearest_atoms_from_the_guest_by_charge_Å": {"+2, not settled": [["O", -1.83, -0.21, 0.49], ["O", 0.17, 1.89, -0.38], ["O", 0.27, -0.05, 1.97], ["O", 0.07, -0.11, -2.0], ["O", 0.8, -1.93, -0.3], ["O", 2.02, -1.38, 0.27], ["Ti", 0.12, 1.82, -2.3], ["Ti", -1.73, -0.06, 2.4], ["Ti", 0.16, -1.88, -2.44], ["Ti", 1.96, -0.06, 2.64], ["Ti", -3.64, -0.14, 0.08], ["Ti", 0.12, 3.7, 0.04], ["O", -1.77, 1.84, -2.74], ["O", -1.73, 1.82, 2.84], ["O", 2.01, 1.77, -2.72], ["O", -1.81, -1.96, -2.76]], "+1, not settled": [["O", 0.02, 1.69, -0.82], ["O", 0.01, -0.32, 1.93], ["O", -1.92, -0.26, 0.2], ["O", 1.92, -0.34, 0.2], ["O", 0.0, -1.62, -1.15], ["O", 0.04, -0.72, -2.16], ["Ti", 1.86, -0.41, 2.11], ["Ti", -1.88, -0.29, 2.12], ["Ti", 0.02, 1.8, -2.69], ["Ti", 0.0, 3.5, -0.27], ["O", 1.95, 1.5, 2.56], ["O", -1.91, 1.57, 2.55], ["Ti", 3.72, -0.37, -0.25], ["Ti", -3.73, -0.34, -0.24], ["O", 0.02, 3.39, 1.68], ["O", 1.86, 1.38, -3.05]], "-2, not settled": [["O", -0.01, 1.95, -0.45], ["O", -1.95, 0.01, 0.45], ["O", -0.01, -1.95, -0.45], ["O", 1.95, 0.0, 0.45], ["O", 0.01, 0.0, -2.11], ["O", 0.0, -0.01, 2.11], ["Ti", 0.0, 1.84, -2.37], ["Ti", 1.85, 0.01, 2.37], ["Ti", -1.85, -0.01, 2.37], ["Ti", 0.0, -1.85, -2.37], ["Ti", 0.0, -3.74, -0.03], ["Ti", 0.01, 3.74, -0.03], ["Ti", -3.75, 0.0, 0.03], ["Ti", 3.75, 0.0, 0.03], ["O", -1.91, -1.88, 2.8], ["O", 1.88, 1.9, -2.8]]}}}, "notes": {"on all the methods": ["Charges from +4 to −2 were calculated, in a supercell of 72 atoms whose images lie 9.6 Å apart. There, at one mean-value k-point, away from Γ, VASP relaxed 98 defect structures with PBEsol, and then, with r²SCAN, the best at each charge that the defect held. A relaxation stops, often at its first step in the second functional, once it is predicted to gain under 4 meV more in the first or 8 meV in the second (16 after its first step), and that gain is counted. One that runs out of steps may have up to 50 meV left. The size correction (after Kumagai and Oba) uses a static permittivity of 27 to 58 by axis. Of the structures in PBEsol, 64 began from random distortions, at charges of +4, +3, +2, +1, 0 and −2, and 55 of these came to no usable end. Where PBEsol left other forms near the best there, the lowest few were relaxed in r²SCAN too. Last, two in PBEsol began from the best structure of a nearby charge. That stage, with its finds carried to nearby charges, lowered the first supercell's own state by 0.11 eV at 0. Since the first supercell's size can decide between close structures, one more of them, at a charge of +1, was relaxed in r²SCAN in a larger one too. No clearly lower state came of that.", "Only the nearest neighbours are listed, so longer bonds may be left out.", "Every value leaves out spin–orbit coupling, which in r²SCAN hardly changes the host's gap.", "The host was relaxed with its symmetry kept. On a coarser k-mesh that both codes took, VASP's gap with the supercell's PAW files differs from our DFT code's in HSE06 by −0.082 eV (−2.3%), and in DD-RSH-CAM by −0.095 eV (−2.1%). The conduction-band bottom is set by our DFT code's gap, so depths below it from VASP's cells would change by as much against VASP's own.", "DD-RSH-CAM's share of exact exchange comes from the electronic permittivity in r²SCAN, and wasn't made self-consistent. Fitted to the screening in the random-phase approximation on r²SCAN's bands, its inverse range is 1.39 Å⁻¹.", "The search can still miss a lower structure. In 91 settled defects of a random sample, twelve further random starting structures at each charge that they held lowered the least energy at some Fermi level by over 0.1 eV in 11, in r²SCAN's first supercell. The median of those falls was 0.4 eV (17% of the gap), and the largest 1.9 eV. Counting unstable charges too, 27 of 424 states fell by over 0.1 eV. This record's values include no such further random structures.", "At a charge of 0, the stage with random starts replaced the search's earlier state, for a gain of under 0.5 eV. That earlier state didn't go on to any larger supercell or hybrid, where it could be the lower. ", "To scale any error here, 0.1 eV is 2.8% of this crystal's gap in HSE06. The tests and other runs of ours that the methods' notes cite mostly used earlier builds of the programs."], "on r²SCAN": ["Aligned by the mean electrostatic potential, HSE06's valence-band top lies 0.63 eV below r²SCAN's, and its conduction-band bottom 0.49 eV above r²SCAN's, whose gap is 2.51 eV with the supercell's settings. Unless it is said below, a deep level stays put while those edges move, so its depth changes by that edge's shift.", "With r²SCAN, VASP also relaxed the states that are stable or nearly so in a larger supercell, of 144 atoms whose images lie 12.2 Å apart, and corrected them likewise. That changed their energies by −0.04 eV at +2, −0.08 eV at +1, +0.03 eV at 0, +0.02 eV at −1 with the hole trapped and +0.08 eV at −2. The results include those changes, while the structures and the relaxation that follows a capture are the first cell's. Any other charge takes the change of the nearest one that was repeated without a trapped carrier. Counting from the valence-band top, the first cell alone gave (+2/+1) at 0.82 eV; (+1/−2) at 0.93 eV. Not all of that is settled.", "At a charge of −2, it has 6 O at 2.00 to 2.11 Å, where Ti had 6 O at 1.93 to 1.99 Å. At a charge of +1, with one unpaired electron and 90% of the atoms' spin on two O, it has 6 O at 1.88 to 2.28 Å, where Ti had 6 O at 1.93 to 1.99 Å, and lies 0.5 Å off the site, and one O atom has moved 0.8 Å off its site, and two O have formed a bond of 1.35 Å. At a charge of +2, it has 5 O at 1.91 to 2.11 Å, where Ti had 6 O at 1.93 to 1.99 Å (of which 1 O is now 2.46 Å away), and one O atom has moved 1.3 Å off its site, and two O have formed a bond of 1.45 Å.", "At a charge of 0 it or the atoms near it can rearrange, but the best such structure that was found misses being stable by 0.38 eV where it comes nearest: it has 5 O at 1.95 to 2.08 Å, where Ti had 6 O at 1.93 to 1.99 Å (of which 1 O is now 2.53 Å away), and two O have formed a bond of 1.52 Å.", "The following capture's numbers are only for information, and aren't settled, since the energy of one of its two charges isn't. At a charge of +1 the defect can capture an electron from the conduction-band bottom, which frees 2.27 eV. Of that relaxation, 0.30 eV is the correction for the cell's size, mostly for the ions' polarisation beyond it. The motion and its forces are only those within the cell. By the forces that set off that motion, the phonons' mean energy is 81 meV, and so the Huang–Rhys factor is 18. That makes the band 0.81 eV wide at half its height in the cold, and 0.85 eV at 300 K. The two states' parabolas cross 0.11 eV up, which is the classical barrier to capture without light. Any error in HSE06's gap passes into these energies. This capture is at the level (+1/0), 1.37 eV above the valence-band top and 2.27 eV below the conduction-band bottom. That isn't among the levels above, since the state at a charge of 0 misses being stable by 0.38 eV where it comes nearest. In that state, it has 5 O at 1.95 to 2.08 Å, where Ti had 6 O at 1.93 to 1.99 Å (of which 1 O is now 2.53 Å away), and two O have formed a bond of 1.52 Å.", "These further numbers aren't settled. States at a charge of +4 and +3 aren't counted, since this method can't put a further, loosely held hole on the same footing as the trapped first one. If they are counted, then by r²SCAN's own states, at +4, +3, +2, +1, 0 and −2, without the trapped one, (+4/+3) lies 0.58 eV above the valence-band top, and (+3/+2) lies 0.76 eV above the valence-band top.", "The closed shell at a charge of 0 came out unstable beside a stable open one, from whose structure it may not have been started. So a lower form or spin of it may have been missed, and its energy and levels aren't settled.", "These numbers aren't settled, and are only for information. The charges that came out stable are +2, +1 and −2. With the Fermi level at the valence-band top, the formation energy came out at 3.89 eV at a charge of 0. Counted from the valence-band top, the runs put the level (+1/−2) at 0.98 eV.", "With the Fermi level at the valence-band top, the formation energy is 4.72 eV at a charge of −1. By these runs that charge is never stable.", "O₂ is taken as no richer than at 1000 K and 1 bar, and all else is at 0 K. With the Fermi level less than 0.89 eV below the conduction-band bottom its energy is below zero, so it would form until it had pushed the Fermi level back.", "In such a compound of Ti, HSE06's gap may be too wide as well as too narrow, and the levels' depths err with it. The edges' error also passes into the formation energies of charged states, and of those with a shallow or localised carrier.", "At a charge of +2, some of the holes are in a bond between the host's own O atoms. In r²SCAN the lowest such bond that we found in the perfect crystal, calculated likewise, has its own level (+2/0) 0.58 eV above the valence-band top. The perfect crystal wasn't tried with several such bonds, which may attract each other, so a level at which a second one forms may still be the host's.", "The chemical potentials rest on energies at 0 K in r²SCAN, by our DFT code, of the elements, the host and any competing phases, each relaxed within its symmetry and searched for lower magnetic states in small cells. Those phases were picked from lists of known and predicted crystals by earlier calculations and learned potentials' estimates, so one may have been missed. Unmeasured cells that seem to be only the host with a little of the guest weren't counted.", "Between the charges +2 and +1 this Mg's Bader charge changes by only 0.01 e, so the carriers that make that difference probably lie mostly on the host's atoms.", "Between the charges +1 and −2 this Mg's Bader charge changes by only 0.01 e, so the carriers that make that difference probably lie mostly on the host's atoms.", "This Mg has no valence electron left to give once the defect's charge is −2, so at +2 the further holes are on the host's atoms."], "on HSE06": ["Our DFT code then relaxed the perfect cell and eight of the defect's structures in HSE06, on the same lattice. The perfect cell's atoms moved by up to 0.01 Å, which gained 0.06 eV, and the defect's structures were given the same moves beforehand. The valence-band top and the gap of 3.67 eV are HSE06's by our DFT code for the crystal's own cell, whose atoms were relaxed likewise, but on a k-mesh and with its symmetry kept. That widened the gap by 0.04 eV.", "The study in r²SCAN has these doubts. The closed shell at a charge of 0 came out unstable beside a stable open one, from whose structure it may not have been started. So a lower form or spin of it may have been missed, and its energy and levels aren't settled. The hybrid started only from its structures and what those became in the other hybrid, so a level beside a charge of 0 isn't settled here either.", "At a charge of +3, some of the holes are in a bond between the host's own O atoms. In HSE06 the lowest such bond that we found in the perfect crystal, calculated likewise, has its own level (+2/0) 0.83 eV above the valence-band top. The defect's state in HSE06 lies 0.27 eV higher than it would with such holes in such bonds far away (by that bond's energy in the first supercell), so they are taken as the host's, and that method counts no charge from +3 up. Whether a charge more positive than +1 is stable isn't known.", "At each structure's end our DFT code searched for a lower electronic state, with the net spin free. The atoms were held in that search, so it can miss a state that is lower only once they have moved. For the states that count it found none more than 0.03 eV lower.", "At a charge of +1 the defect was also relaxed from the structure and spin that it has in DD-RSH-CAM, which gave the state that counts, whose gain on relaxing is from there.", "With r²SCAN, VASP also relaxed the states that are stable or nearly so in a larger supercell, of 144 atoms whose images lie 12.2 Å apart, and corrected them likewise. That changed their energies by −0.04 eV at +2, −0.08 eV at +1, +0.03 eV at 0, +0.02 eV at −1 and +0.08 eV at −2. HSE06 wasn't run in that cell, and its energies at those charges are given the same changes. Any other charge takes the change of the nearest one that was repeated without a trapped carrier. Where its own hole is spread and not trapped, that state takes the change of the one without it.", "As the Fermi level rises through the gap, the defect's charge seems to go from +4 to +3, then +1, then −2. (+4/+3) isn't settled, and came out 0.73 eV above the valence-band top and 2.94 eV below the conduction-band bottom. (+3/+1) isn't settled, and came out 0.73 eV above the valence-band top and 2.94 eV below the conduction-band bottom. It takes more than one electron at once (negative U), and there the charge +2 lies 0.15 eV higher. (+1/−2) isn't settled, and came out 1.31 eV above the valence-band top and 2.36 eV below the conduction-band bottom. It takes more than one electron at once (negative U), and there the charge 0 lies 0.39 eV higher and −1 lies 0.34 eV higher.", "Counting from the valence-band top, the study from r²SCAN's energies, in HSE06's gap of 3.63 eV on r²SCAN's structure, has (+2/+1) at 0.78 eV; (+1/−2) at 0.98 eV. Not all of that study's levels are settled.", "At a charge of −2, it has 6 O at 2.02 to 2.11 Å, where Ti had 6 O at 1.93 to 1.97 Å. At a charge of +1, with one unpaired electron and 94% of the atoms' spin on two O, it has 5 O at 1.89 to 1.99 Å, where Ti had 6 O at 1.93 to 1.97 Å (of which 1 O is now 2.75 Å away), and lies 0.5 Å off the site, and one O atom has moved 1.4 Å off its site, and two O have formed a bond of 1.30 Å. At a charge of +3, with one unpaired electron and 87% of the atoms' spin on three O, it has 5 O at 1.88 to 2.17 Å, where Ti had 6 O at 1.93 to 1.97 Å (of which 1 O is now 2.60 Å away), and lies 0.3 Å off the site, and one O atom has moved 1.3 Å off its site, and two O have formed a bond of 1.29 Å. At a charge of +4, with two unpaired electrons and 58% of the atoms' spin on two O, it has 5 O at 1.88 to 2.16 Å, where Ti had 6 O at 1.93 to 1.97 Å (of which 1 O is now 2.55 Å away), and lies 0.3 Å off the site, and one O atom has moved 1.3 Å off its site, and two O have formed a bond of 1.31 Å.", "At a charge of 0 it can rearrange, but the best such structure that was found misses being stable by 0.39 eV where it comes nearest: it has 5 O at 1.95 to 2.08 Å, where Ti had 6 O at 1.93 to 1.97 Å (of which 1 O is now 2.58 Å away), and two O have formed a bond of 1.48 Å.", "The defect's own relaxation in HSE06 gained 0.44 eV at +4, 0.35 eV at +3, 0.18 eV at +2, 0.02 eV at +1, 0.07 eV at 0, 0.07 eV at −1 and 0.02 eV at −2.", "The following capture's numbers are only for information, and aren't settled, since one of its two states isn't counted as stable. At a charge of +1 the defect can capture an electron from the conduction-band bottom, which frees 1.97 eV. Of that relaxation, 0.30 eV is the correction for the cell's size, mostly for the ions' polarisation beyond it. The motion and its forces are only those within the cell. An atom moves by 1.5 Å or more, even to the nearest copy of the final structure. Any error in HSE06's gap passes into these energies. So this capture's relaxation may include a step from one well to another, which one pair of parabolas doesn't describe, and no phonon energy, Huang–Rhys factor, barrier or width is given. This capture is at the level (+1/0), 1.70 eV above the valence-band top and 1.97 eV below the conduction-band bottom. That isn't among the levels above, since the state at a charge of 0 misses being stable by 0.39 eV where it comes nearest. In that state, it has 5 O at 1.95 to 2.08 Å, where Ti had 6 O at 1.93 to 1.97 Å (of which 1 O is now 2.58 Å away), and two O have formed a bond of 1.48 Å.", "In such a compound of Ti, HSE06's gap may be too wide as well as too narrow, and the levels' depths err with it.", "The search can miss holes that are trapped on separate anions, and the hybrid was given a further start for them only where its notes say so, on one choice of atoms. So a state with several holes may lie lower than any here, by some tenths of an eV or more, which would move or add levels on the valence band's side."], "on DD-RSH-CAM": ["Our DFT code then relaxed the perfect cell and eight of the defect's structures in DD-RSH-CAM, on the same lattice. The perfect cell's atoms moved by up to 0.03 Å, which gained 0.21 eV, and the defect's structures were given the same moves beforehand. The valence-band top and the gap of 4.66 eV are DD-RSH-CAM's by our DFT code for the crystal's own cell, whose atoms were relaxed likewise, but on a k-mesh and with its symmetry kept. That widened the gap by 0.09 eV. DD-RSH-CAM's share of exact exchange falls from 100% at short range to 17% at long range, which is the inverse of the crystal's electronic permittivity, and is half way between at 0.3 Å. Where a band edge is made of d levels whose shell isn't full, DD-RSH-CAM's gap can be far too wide: by 1 to 3 eV in the monoxides from MnO to NiO (Liu et al., 2020, J. Phys.: Condens. Matter 32, 015502). In our tests it is 0.7 eV too wide in TiO₂, whose shell is empty, and in LiCoO₂, whose cobalt has no moment, it is 6.5 eV where HSE06 gives 4.2.", "The study in r²SCAN has these doubts. The closed shell at a charge of 0 came out unstable beside a stable open one, from whose structure it may not have been started. So a lower form or spin of it may have been missed, and its energy and levels aren't settled. The hybrid started only from its structures and what those became in the other hybrid, so a level beside a charge of 0 isn't settled here either.", "At each structure's end our DFT code searched for a lower electronic state, with the net spin free. The atoms were held in that search, so it can miss a state that is lower only once they have moved. For the states that count it found none more than 0.03 eV lower.", "At a charge of +1 the defect was also relaxed from the structure and spin that it has in HSE06, which gave no clearly lower state that it holds tightly.", "With r²SCAN, VASP also relaxed the states that are stable or nearly so in a larger supercell, of 144 atoms whose images lie 12.2 Å apart, and corrected them likewise. That changed their energies by −0.04 eV at +2, −0.08 eV at +1, +0.03 eV at 0, +0.02 eV at −1 and +0.08 eV at −2. DD-RSH-CAM wasn't run in that cell, and its energies at those charges are given the same changes. Any other charge takes the change of the nearest one that was repeated without a trapped carrier. Where its own hole is spread and not trapped, that state takes the change of the one without it.", "As the Fermi level rises through the gap, the defect's charge seems to go from +4 to +1, then −2. (+4/+1) lies 1.25 eV above the valence-band top and 3.41 eV below the conduction-band bottom. It takes more than one electron at once (negative U), and there the charge +3 lies 0.27 eV higher and +2 lies 0.50 eV higher. (+1/−2) isn't settled, and came out 1.94 eV above the valence-band top and 2.72 eV below the conduction-band bottom. It takes more than one electron at once (negative U), and there the charge 0 lies 0.39 eV higher and −1 lies 0.11 eV higher.", "Counting from the valence-band top, the study from r²SCAN's energies, in HSE06's gap of 3.6 eV, has (+2/+1) at 0.78 eV; (+1/−2) at 0.98 eV. That puts (+2/+1) 2.85 eV and (+1/−2) 2.65 eV below HSE06's conduction-band bottom. Not all of that study's levels are settled.", "At a charge of −2, it has 6 O at 2.03 to 2.10 Å, where Ti had 6 O at 1.95 Å. At a charge of +1, with one unpaired electron and 96% of the atoms' spin on two O, it has 5 O at 1.89 to 1.99 Å, where Ti had 6 O at 1.95 Å (of which 1 O is now 2.74 Å away), and lies 0.5 Å off the site, and one O atom has moved 1.4 Å off its site, and two O have formed a bond of 1.28 Å. At a charge of +4, with two unpaired electrons and 62% of the atoms' spin on two O, it has 5 O at 1.87 to 2.19 Å, where Ti had 6 O at 1.95 Å (of which 1 O is now 2.60 Å away), and lies 0.3 Å off the site, and one O atom has moved 1.3 Å off its site, and two O have formed a bond of 1.28 Å.", "At a charge of 0 it can rearrange, but the best such structure that was found misses being stable by 0.39 eV where it comes nearest: it has 5 O at 1.93 to 2.07 Å, where Ti had 6 O at 1.95 Å (of which 1 O is now 2.62 Å away), and two O have formed a bond of 1.46 Å.", "The defect's own relaxation in DD-RSH-CAM gained 0.91 eV at +4, 0.67 eV at +3, 0.36 eV at +2, 0.30 eV at +1, 0.15 eV at 0, 0.12 eV at −1 and 0.05 eV at −2.", "The following capture's numbers are only for information, and aren't settled, since one of its two states isn't counted as stable. At a charge of +1 the defect can capture an electron from the conduction-band bottom, which frees 2.33 eV. Of that relaxation, 0.32 eV is the correction for the cell's size, mostly for the ions' polarisation beyond it. The motion and its forces are only those within the cell. An atom moves by 1.5 Å or more, even to the nearest copy of the final structure. Any error in DD-RSH-CAM's gap passes into these energies. So this capture's relaxation may include a step from one well to another, which one pair of parabolas doesn't describe, and no phonon energy, Huang–Rhys factor, barrier or width is given. This capture is at the level (+1/0), 2.33 eV above the valence-band top and 2.33 eV below the conduction-band bottom. That isn't among the levels above, since the state at a charge of 0 misses being stable by 0.39 eV where it comes nearest. In that state, it has 5 O at 1.93 to 2.07 Å, where Ti had 6 O at 1.95 Å (of which 1 O is now 2.62 Å away), and two O have formed a bond of 1.46 Å.", "The search can miss holes that are trapped on separate anions, and the hybrid was given a further start for them only where its notes say so, on one choice of atoms. So a state with several holes may lie lower than any here, by some tenths of an eV or more, which would move or add levels on the valence band's side.", "At a charge of +4, some of the holes are in a bond between the host's own O atoms. In DD-RSH-CAM the lowest such bond that we found in the perfect crystal, calculated likewise, has its own level (+2/0) 1.30 eV above the valence-band top. The perfect crystal wasn't tried with several such bonds, which may attract each other, so a level at which a second one forms may still be the host's."]}, "run_times": ["HSE06 single point, with a search for lower states, in our DFT code (72 atoms): 13 s on one H200.", "HSE06 relaxation, with a search for lower states, in our DFT code (72 atoms): 12 s on one H200.", "HSE06 band edges of the host in our DFT code (6 atoms): 8 s on 16 vCPUs (AMD EPYC).", "HSE06 relaxation of the host's own cell in our DFT code (6 atoms): 70 s on 8 vCPUs (Intel Xeon).", "HSE06 band edges of the host in our DFT code (6 atoms): 18 s on 8 vCPUs (AMD EPYC).", "HSE06 relaxation, with a search for lower states, in our DFT code, 9 runs (72 atoms): 478 to 2,909 s each on 8 vCPUs (Intel Xeon).", "DD-RSH-CAM single point, with a search for lower states, in our DFT code (72 atoms): 23 s on one H200.", "DD-RSH-CAM relaxation, with a search for lower states, in our DFT code (72 atoms): 13 s on one H200.", "DD-RSH-CAM band edges of the host in our DFT code (6 atoms): 13 s on 16 vCPUs (AMD EPYC).", "DD-RSH-CAM relaxation of the host's own cell in our DFT code (6 atoms): 35 s on 8 vCPUs (AMD EPYC).", "DD-RSH-CAM band edges of the host in our DFT code (6 atoms): 32 s on 8 vCPUs (AMD EPYC).", "DD-RSH-CAM relaxation, with a search for lower states, in our DFT code, 9 runs (72 atoms): 609 to 4,501 s each on 8 vCPUs (AMD EPYC, Intel Xeon).", "HSE06 single point, with a search for lower states, in our DFT code (72 atoms): 471 s on 8 vCPUs (Intel Xeon).", "DD-RSH-CAM single point, with a search for lower states, in our DFT code (72 atoms): 213 s on 8 vCPUs (AMD EPYC).", "HSE06 single point of a reference in our DFT code, 2 runs (2 atoms): 24 to 37 s each on 8 vCPUs (AMD EPYC).", "r²SCAN single point, with a search for lower states, in our DFT code, 4 runs (72 atoms): 39 to 160 s each on 8 vCPUs (AMD EPYC, Intel Xeon).", "r²SCAN single point of a reference in our DFT code, 2 runs (2 atoms): 4 to 6 s each on 8 vCPUs (AMD EPYC).", "G₀W₀ of the host in our DFT code (6 atoms): 8 s on 16 vCPUs (AMD EPYC).", "G₀W₀ of a doped supercell in our DFT code (72 atoms): 187 s on 16 vCPUs (Intel Xeon)."]}